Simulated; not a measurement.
{"formula": "AgV4S8", "space_group": "C2/m", "property": "electric field gradients and quadrupole couplings", "method": {"name": "r²SCAN", "program": "dft", "known_error": "In our tests on 74 crystals, none a known magnet or with a U, 83 quadrupole couplings lay typically 10% from the measured ones, but small ones can be far off, and in four salts with nearly degenerate d orbitals Fe's Mössbauer splittings were mostly 1.6 to 3 times too large."}, "notes": ["The gradients are for atoms at rest. Vzz is the tensor's principal value of largest size. A coupling is the size of eQVzz/h, for the isotope's tabulated quadrupole moment Q (Stone, IAEA, INDC(NDS)-0833, 2021). A site's number counts its element's sites in the structure's order.", "The gradients are those of the magnetic state, whose order, uneven filling of the orbitals or slight distortion can give a site a gradient or an asymmetry that the structure's symmetry forbids. Where it makes a site's atoms differ, the largest is given. An NQR line leaves out the hyperfine field of that order, which would split it.", "The remaining notes are on the crystal's structure and ground state.", "Without a U, r²SCAN can turn an insulating sulfide or selenide with moments into a metal, as r²SCAN did GaV₄S₈ in our tests, though most such metals had no gap in HSE06 either.", "r²SCAN can give a metal moments that are too large, or that the real one lacks, and can choose the wrong order."], "caution": "Some of these results are doubtful; see the notes after them.", "values": {"sites": {"Ag": {"Vzz_1e21_V_per_m2": -5.11, "asymmetry": 0.9}, "V1": {"Vzz_1e21_V_per_m2": 2.76, "asymmetry": 0.26, "Vzz_axis": "along a", "isotope": "51V", "quadrupole_coupling_size_MHz": 3.47, "highest_NQR_line_MHz": 0.738}, "V2": {"Vzz_1e21_V_per_m2": -3.17, "asymmetry": 0.94, "Vzz_axis": "towards a neighbouring S", "isotope": "51V", "quadrupole_coupling_size_MHz": 3.98, "highest_NQR_line_MHz": 0.773}, "S1": {"Vzz_1e21_V_per_m2": 3.57, "asymmetry": 0.5, "isotope": "33S", "quadrupole_coupling_size_MHz": 5.99, "highest_NQR_line_MHz": 3.12}, "S2": {"Vzz_1e21_V_per_m2": -3.57, "asymmetry": 0.39, "isotope": "33S", "quadrupole_coupling_size_MHz": 5.99, "highest_NQR_line_MHz": 3.07}, "S3": {"Vzz_1e21_V_per_m2": -3.1, "asymmetry": 0.85, "isotope": "33S", "quadrupole_coupling_size_MHz": 5.2, "highest_NQR_line_MHz": 2.9}}}, "structure": {"cell": {"a": 11.616, "b": 6.757, "c": 8.26, "beta": 130.46}, "sites": [["Ag", "2a", 0, 0, 0], ["V", "4h", 0, 0.2785, 0.5], ["V", "4i", 0.2637, 0, 0.4885], ["S", "4i", 0.0044, 0, 0.6932], ["S", "4i", 0.4707, 0, 0.2606], ["S", "8j", 0.2327, 0.2563, 0.2804]], "relaxed_in": "r²SCAN", "starting_structure": "a calculated one from the Alexandria database"}, "ground_state": {"method": "r²SCAN", "program": "dft", "energy_above_hull_meV_per_atom": 12, "magnetic_order": "antiferromagnetic", "kind_of_order_is_decided_in_this_method": false}, "notes_on_the_results": {"notes": ["By Löwdin's projections, V1's d orbitals hold 3.71 electrons, and dxy + dx²−y² − (dxz + dyz)/2 − dz² is +0.14, with z along the axis of Vzz; V2's d orbitals hold 3.69 electrons, and dxy + dx²−y² − (dxz + dyz)/2 − dz² is −0.19, with z along the axis of Vzz. These counts move charge from anions to cations, so they compare only between sites with like neighbours, and to about 0.03 electron. A positive imbalance makes Vzz more positive, but uneven p orbitals, which aren't counted, often outweigh it.", "At Ag, S1, S2 and S3, a coarser mesh of k-points may change the gradient by up to a quarter, or by 0.04 × 10²¹ V/m² where it is small.", "Where the asymmetry is near 1, Vzz's sign and axis say little.", "The remaining notes are on the crystal's structure and ground state.", "The magnetic order is undecided, since the lowest states are too close to rank with confidence."]}, "run_times": {"this_property": ["r²SCAN single point with electric field gradients, 2 runs (26 atoms, spin-polarised): 56 s (108 k-points) and 75 s (243 k-points) on 16 vCPUs (Intel Xeon).", "r²SCAN single point (26 atoms, 180 k-points, spin-polarised): 2.8 min on 16 vCPUs (Intel Xeon).", "Together these used 79 vCPU-minutes."]}}